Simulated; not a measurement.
{"formula": "FeAl2Se3S", "space_group": "P1", "property": "phonon spectrum", "method": {"name": "harmonic phonons by finite displacements in r²SCAN", "program": "The DFT code for the forces and phonopy 4.13 for the dynamical matrices, with our own scripts for the force constants, their interpolation and the sums", "known_error": "In our tests of r²SCAN on magnetic insulators, mostly with a U, the highest optical frequency at Γ, without any longitudinal shift, was typically 1% from the measured one and at worst 35% (17 crystals), and the entropy, which lacks the spins' part, up to 22% too low (4). Those tests had phonopy's usual interpolation, and not this one, which hasn't been tested against measurement. It's least sure for the softest sound waves, which it can make too stiff or too soft, and so for the displacements, above all in layers, chains or molecules."}, "notes": ["The force constants are from frozen waves at 8 distinct wavevectors, on a superlattice that is at least 11 Å across.", "The LO–TO splitting is from Born charges and ε∞ found by perturbation theory with PBEsol+U, on the crystal as relaxed in PBEsol+U, with a U of 3.5 eV on Fe, so the longitudinal modes and the highest frequency are less sure than the rest.", "The optical frequencies at Γ are without the shift of the longitudinal modes.", "The sums over the modes are given whether or not the crystal survives to each temperature, and leave out anharmonicity, thermal expansion and the spins' part.", "An instability between the calculated wavevectors could be missed, as could a weak one to a uniform strain.", "The Debye temperature is that of a Debye spectrum with the same mean frequency, and can lie far from the usual one, which rests on the sound waves.", "Wavevectors q are in the reciprocal axes of the conventional cell.", "The remaining notes are on the crystal's structure and ground state.", "r²SCAN can choose the wrong magnetic order, or give one to a crystal that really has none."], "caution": "The crystal's structure or ground state is in some doubt; see the notes after the results.", "structure": {"cell": {"a": 5.559, "b": 5.622, "c": 6.581, "alpha": 115.2, "beta": 114.11, "gamma": 90.72}, "sites": [["Fe", "1a", 0, 0, 0], ["Al", "1a", 0.5156, 0.5148, 0.0051], ["Al", "1a", 0.7574, 0.269, 0.5118], ["Se", "1a", 0.1368, 0.1341, 0.7443], ["Se", "1a", 0.3894, 0.882, 0.2686], ["Se", "1a", 0.8932, 0.4051, 0.2689], ["S", "1a", 0.6382, 0.6209, 0.7582]], "relaxed_in": "r²SCAN", "starting_structure": "a calculated one from the Open Quantum Materials Database"}, "values": {"has_imaginary_modes": false, "highest_frequency_cm-1": 446, "optical_frequencies_at_gamma_cm-1": [87, 97, 104, 128, 134, 139, 171, 199, 216, 225, 243, 289, 329, 343, 364, 371, 409, 413], "highest_longitudinal_frequency_at_gamma_cm-1": 446, "frequencies_at_zone_boundary_cm-1": {"q = (1/2, 0, 1/2)": [51, 66, 78, 91, 100, 110, 114, 132, 146, 170, 197, 212, 223, 230, 292, 329, 340, 359, 390, 417, 434], "q = (1/2, 1/2, 0)": [51, 63, 72, 78, 86, 91, 113, 116, 160, 185, 208, 216, 223, 236, 292, 332, 357, 362, 382, 414, 420], "q = (0, 1/2, 0)": [51, 69, 82, 87, 100, 103, 113, 130, 151, 168, 192, 214, 226, 232, 290, 330, 354, 360, 376, 412, 437], "q = (0, 1/2, 1/2)": [53, 69, 77, 82, 102, 104, 121, 130, 143, 171, 191, 217, 221, 237, 290, 329, 355, 364, 373, 414, 430], "q = (1/2, 0, 0)": [55, 67, 78, 86, 100, 105, 115, 132, 147, 166, 190, 212, 228, 241, 290, 338, 345, 358, 390, 411, 429], "q = (1/2, 1/2, 1/2)": [56, 63, 66, 74, 83, 99, 107, 136, 143, 184, 214, 219, 222, 236, 289, 331, 357, 364, 373, 419, 421], "q = (0, 0, 1/2)": [68, 72, 82, 86, 94, 101, 102, 115, 134, 167, 208, 216, 223, 227, 291, 335, 351, 371, 396, 422, 434]}, "dispersion_cm-1": {"(ζ, 0, 0)": {"ζ = 0": [0, 0, 0, 87, 97, 104, 128, 135, 140, 172, 201, 220, 225, 243, 290, 339, 347, 364, 388, 410, 423], "ζ = 1/8*": [19, 25, 35, 88, 95, 104, 125, 133, 141, 172, 201, 220, 223, 244, 290, 339, 347, 363, 388, 410, 424], "ζ = 1/4*": [36, 48, 65, 83, 94, 107, 120, 131, 142, 171, 198, 218, 223, 244, 290, 339, 346, 362, 388, 410, 426], "ζ = 3/8*": [49, 64, 76, 86, 94, 107, 116, 130, 145, 169, 193, 214, 226, 242, 290, 339, 345, 359, 389, 411, 428], "ζ = 1/2": [55, 67, 78, 86, 100, 105, 115, 132, 147, 166, 190, 212, 228, 241, 290, 338, 345, 358, 390, 411, 429]}, "(0, ζ, 0)": {"ζ = 0": [0, 0, 0, 87, 97, 104, 128, 134, 139, 171, 200, 217, 226, 244, 290, 332, 351, 366, 376, 412, 435], "ζ = 1/8*": [19, 26, 37, 86, 97, 103, 126, 132, 141, 172, 199, 217, 226, 242, 291, 331, 351, 366, 376, 412, 435], "ζ = 1/4*": [36, 48, 68, 83, 95, 105, 120, 131, 142, 172, 197, 216, 226, 238, 291, 331, 352, 364, 377, 412, 436], "ζ = 3/8*": [47, 64, 79, 87, 97, 104, 116, 130, 146, 170, 194, 215, 226, 234, 290, 330, 354, 361, 376, 412, 437], "ζ = 1/2": [51, 69, 82, 87, 100, 103, 113, 130, 151, 168, 192, 214, 226, 232, 290, 330, 354, 360, 376, 412, 437]}, "(0, 0, ζ)": {"ζ = 0": [0, 0, 0, 87, 97, 104, 128, 136, 140, 173, 201, 216, 227, 244, 290, 342, 354, 363, 372, 409, 431], "ζ = 1/8*": [22, 23, 32, 87, 97, 102, 125, 133, 138, 173, 202, 216, 227, 242, 291, 341, 353, 365, 376, 411, 432], "ζ = 1/4*": [44, 44, 60, 87, 95, 99, 118, 127, 135, 172, 207, 216, 224, 236, 291, 338, 352, 368, 385, 416, 432], "ζ = 3/8*": [61, 63, 76, 89, 93, 98, 109, 119, 133, 170, 209, 216, 222, 231, 292, 336, 351, 370, 393, 420, 434], "ζ = 1/2": [68, 72, 82, 86, 94, 101, 102, 115, 134, 167, 208, 216, 223, 227, 291, 335, 351, 371, 396, 422, 434]}}, "density_of_states": {"bin_width_cm-1": 25, "percent_of_modes": [0, 2, 10, 13, 10, 7, 4, 4, 11, 6, 0, 5, 0, 7, 8, 4, 6, 3]}, "mean_frequency_cm-1": 213, "mean_frequency_by_element_cm-1": {"Fe": 166, "Al": 314, "Se": 148, "S": 252}, "debye_temperature_of_the_mean_frequency_K": 408, "widest_gap_cm-1": 43, "branch_groups": [{"branches": 14, "range_cm-1": [0, 246], "kinetic_energy_percent": {"Se": 59, "Fe": 19, "S": 12, "Al": 10}}, {"branches": 1, "range_cm-1": [289, 293], "kinetic_energy_percent": {"S": 56, "Fe": 26, "Al": 11}}, {"branches": 4, "range_cm-1": [328, 397], "kinetic_energy_percent": {"Al": 80, "Se": 17}}, {"branches": 2, "range_cm-1": [409, 446], "kinetic_energy_percent": {"Al": 62, "S": 36}}], "zero_point_energy_meV_per_atom": 39.5, "vibrational_free_energy_meV_per_atom": {"50 K": 39, "100 K": 35, "200 K": 18, "298 K": -9, "600 K": -133, "1000 K": -356}, "vibrational_entropy_J_per_K_mol_atoms": {"50 K": 3.6, "100 K": 10.4, "200 K": 22.1, "298 K": 30.6, "600 K": 47.0, "1000 K": 59.5}, "isochoric_heat_capacity_J_per_K_mol_atoms": {"50 K": 6.6, "100 K": 13.3, "200 K": 20.0, "298 K": 22.4, "600 K": 24.2, "1000 K": 24.7}, "isochoric_specific_heat_at_298_K_J_per_g_K": 0.414, "mean_on_site_force_constant_N_per_m": {"Fe": 111, "Al": 177, "Se": 135, "S": 146}, "rms_displacement_along_one_axis_at_298_K_Å": {"Fe": 0.113, "Al": 0.102, "Se": 0.104, "S": 0.105}, "rms_displacement_along_one_axis_at_0_K_Å": {"Fe": 0.05, "Al": 0.053, "Se": 0.045, "S": 0.054}, "rms_displacement_by_axis_at_298_K_Å": {"Fe": {"a": 0.11, "b": 0.103, "c": 0.119}, "Al": {"a": 0.103, "b": 0.102, "c": 0.1}, "Se": {"a": 0.103, "b": 0.103, "c": 0.107}, "S": {"a": 0.109, "b": 0.101, "c": 0.099}}}, "ground_state": {"method": "r²SCAN", "program": "dft", "energy_above_hull_meV_per_atom": 18, "magnetic_order": "antiferromagnetic"}, "notes_on_the_results": {"notes": ["For the interpolation, each force constant, apart from the dipoles' part, which is summed by Ewald's method, is shared among its pair's periodic images, with weights that fall as the seventh power of their distance, and the shares are then adjusted to meet Born and Huang's conditions of rotational invariance and zero stress. That leaves the modes at the superlattice's own wavevectors as they were calculated.", "The zone's boundary is listed only where a wave doubles the cell. The softest mode there has 66% of its kinetic energy on Se, 17% on Fe and 13% on Al.", "The forces are those of its calculated antiferromagnetic order at 0 K.", "The dispersion's lines are in the reciprocal axes of the conventional cell, and run from Γ up to the wave that doubles the primitive cell. A point with * is interpolated, which is least sure for the lowest branches, and can make a real mode imaginary, or an imaginary one real. At ζ = 0 the longitudinal modes have their shift for that direction.", "The remaining notes are on the crystal's structure and ground state.", "Without a U, the gap in r²SCAN of a compound with moments on an open d shell can be several times too narrow."]}, "run_times": {"this_property": ["r²SCAN single point, 190 runs (spin-polarised): from 42 s (14 atoms, 192 k-points) to 5.3 min (28 atoms, 96 k-points) on 16 vCPUs, summing to 8.1 h.", "PBEsol+U single point, 4 runs (14 atoms, spin-polarised): from 24 s (18 k-points, light settings) to 61 s (32 k-points) on 4 vCPUs (Intel Xeon), summing to 2.7 min.", "PBEsol+U single point (14 atoms, 140 k-points, spin-polarised): 22 s on 16 vCPUs (Intel Xeon).", "PBEsol+U search for the lowest filling of the orbitals, 2 runs (14 atoms, 12 k-points, spin-polarised, light settings): 47 s to 1.7 min each on 4 vCPUs (Intel Xeon).", "PBEsol+U relaxation (14 atoms, 32 k-points, spin-polarised, 6 steps): 19 s on 16 vCPUs (Intel Xeon).", "PBEsol+U single point with band energies, 2 runs (14 atoms, 140 k-points, spin-polarised): 26 s (bands at 21 k-points) and 48 s (bands at 101 k-points) on 16 vCPUs (Intel Xeon).", "PBEsol+U DFPT permittivity and Born charges with their ground state (14 atoms, 60 k-points, 480-point k-mesh for the field's response in a reduced basis, spin-polarised): 7.8 min on 32 vCPUs (Intel Xeon).", "phonopy, phonon spectrum and thermal properties from given force constants (7 atoms): 3 s on 4 vCPUs (Intel Xeon).", "phonopy, phonon spectrum and thermal properties from given force constants (7 atoms): 17 s on 1 vCPU (Intel Xeon).", "phonopy, phonon density of states from given force constants (7 atoms): 7 s on 1 vCPU (Intel Xeon).", "phonopy, phonon dispersion from given force constants (7 atoms): 1 s on 1 vCPU (Intel Xeon).", "Together these used 134 vCPU-hours."]}}